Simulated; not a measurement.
{"formula": "Na2CoSe2", "space_group": "Ibam", "property": "electric field gradients and quadrupole couplings", "method": {"name": "r²SCAN", "program": "dft", "known_error": "In our tests on 74 crystals, none a known magnet or with a U, 83 quadrupole couplings lay typically 10% from the measured ones, but small ones can be far off, and in four salts with nearly degenerate d orbitals Fe's Mössbauer splittings were mostly 1.6 to 3 times too large."}, "notes": ["The gradients are for atoms at rest. Vzz is the tensor's principal value of largest size. A coupling is the size of eQVzz/h, for the isotope's tabulated quadrupole moment Q (Stone, IAEA, INDC(NDS)-0833, 2021).", "The gradients are those of the magnetic state, whose order, uneven filling of the orbitals or slight distortion can give a site a gradient or an asymmetry that the structure's symmetry forbids. Where it makes a site's atoms differ, the largest is given. An NQR line leaves out the hyperfine field of that order, which would split it.", "The remaining notes are on the crystal's structure and ground state.", "r²SCAN can choose the wrong magnetic order, or give one to a crystal that really has none."], "caution": "The crystal's structure or ground state is in some doubt; see the notes after the results.", "structure": {"cell": {"a": 6.499, "b": 11.786, "c": 5.984}, "sites": [["Na", "8j", 0.1632, 0.3591, 0], ["Co", "4a", 0, 0, 0.25], ["Se", "8j", 0.2097, 0.1127, 0]], "relaxed_in": "r²SCAN", "starting_structure": "a calculated one from the Materials Project"}, "values": {"sites": {"Na": {"Vzz_1e21_V_per_m2": -0.56, "asymmetry": 0.42, "Vzz_axis": "along b (towards a neighbouring Se)", "isotope": "23Na", "quadrupole_coupling_size_MHz": 1.4, "highest_NQR_line_MHz": 0.721}, "Co": {"Vzz_1e21_V_per_m2": 0.49, "asymmetry": 0.29, "isotope": "59Co", "quadrupole_coupling_size_MHz": 5.0, "highest_NQR_line_MHz": 1.06}, "Se": {"Vzz_1e21_V_per_m2": -10.1, "asymmetry": 0.32}}}, "ground_state": {"method": "r²SCAN", "program": "dft", "energy_above_hull_meV_per_atom": 0, "magnetic_order": "antiferromagnetic"}, "notes_on_the_results": {"notes": ["The remaining notes are on the crystal's structure and ground state.", "Without a U, the gap in r²SCAN of a compound with moments on an open d shell can be several times too narrow."]}, "run_times": {"this_property": ["r²SCAN single point with electric field gradients (10 atoms, 200 k-points, spin-polarised): 87 s on 4 vCPUs (AMD EPYC)."]}}